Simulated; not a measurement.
{"formula": "MnPt4Cu3", "space_group": "I4/mmm", "property": "magnetocrystalline anisotropy and orbital moments", "method": {"name": "r²SCAN with spin–orbit coupling, in the projected form, by second variation, summed by tetrahedra", "program": "dft", "known_error": "On 20 ferromagnetic metals in our tests, given their measured structures and orders, it had the measured easy direction for 16 and the anisotropy constant within a factor of two for 10, but another order can reverse its sign. r²SCAN has no unique form for spins that can tilt. On 60 random magnets with small cells, in the DFT code but with smearing, older PAW data and coarser k-meshes, the spin–orbit part in its multicollinear form, which we trust less, differed from the projected form's by a median of 21%, and had the other sign for 6. In the projected form, second variation came within 10% of self-consistent runs for 56 of the 58 of those that had both."}, "notes": ["In the calculated order, spins are opposed in half of the Mn–Mn pairs at 3.92 Å and in all at 5.54 Å. The real crystal's pattern can be another.", "With so heavy an element, second variation can be a third off a self-consistent result.", "The anisotropy is for 0 K, and includes the dipolar energy. We haven't tested the orbital moments against measurements.", "The remaining notes are on the crystal's structure and ground state.", "r²SCAN can give a metal moments that are too large, or that the real one lacks, and can choose the wrong order."], "values": {"anisotropy_constant_MJ_per_m3": 0.59, "anisotropy_energy_meV_per_magnetic_atom": 0.41, "easy_axis": "a", "hard_axis": "[0 1 −0.12]", "direction_is_clear_of_the_k_point_error": true, "orbital_moments_μB": {"spins along a": {"Mn": 0.047, "Pt": -0.004}, "spins along [0 1 0.64]": {"Mn": 0.033, "Pt": -0.005}}}, "structure": {"cell": {"a": 3.916, "c": 14.359}, "sites": [["Mn", "2a", 0, 0, 0], ["Pt", "8g", 0, 0.5, 0.1262], ["Cu", "2b", 0, 0, 0.5], ["Cu", "4e", 0, 0, 0.2506]], "relaxed_in": "r²SCAN", "starting_structure": "a calculated one from the Alexandria database"}, "ground_state": {"method": "r²SCAN", "program": "dft", "energy_above_hull_meV_per_atom": 7, "magnetic_order": "antiferromagnetic"}, "notes_on_the_results": {"notes": ["Spin–orbit coupling is added to the collinear state by second variation. In r²SCAN the spin moments within atomic spheres are Mn ±3.95; Pt ±0.05 and 0.00 μB.", "The easiest direction is a. Spins along [0 1 0.64] cost 0.41 meV per magnetic atom more, and along [0 1 −0.12], the hardest, 2.34. The barrier between the first two is K = 0.59 MJ/m³, to within about 0.05 from the k-points and how they are summed. The order has less symmetry than the crystal, and this is for the domain whose spins are reversed by the shortest step along b and kept by that along a.", "In meV per magnetic atom, the energy along [0 1 0.64] less that along a is made of +0.385 from spin–orbit coupling in second variation with smearing, −0.015 from removing the smearing and +0.037 from the dipolar fields between the atoms (without a sample's shape). Half the change in each element's spin–orbit energy is Mn +0.340, Pt +0.197, Cu −0.019. That splits what two elements cause together equally between them, and would add up to the first part if second order were exact. Here the shares add up to +0.518, which is far from it, so they are at best a rough guide to which element causes the anisotropy.", "Orbital moments are means over a site's atoms, projected on orthogonalised (Löwdin) atomic orbitals, in second variation, and positive where parallel to the atom's spin.", "The dipolar part is summed over the spin density of the run without spin–orbit coupling. It leaves out each atom's field on itself, taking an atom to be all the points that lie nearest to it. With touching spheres as the atoms, it would be +0.038 meV per magnetic atom, in place of +0.037.", "In its projected form, r²SCAN sees the spin density only along the direction that is being tested, so a tilt of the spins away from that direction has no exchange field.", "The finest k-mesh has 5,400 points. The directions' energies are summed on it by tetrahedra, which have no smearing but converge more slowly with the k-mesh. The density, the spin and orbital moments and the elements' shares have a Gaussian smearing of 0.1 eV. The PAW data and the cutoff, of 627 eV, are the defaults of the DFT code."]}, "run_times": {"this_property": ["r²SCAN single point (16 atoms, 200 k-points, spin-polarised): 84 s on 8 vCPUs (Intel Xeon).", "NumPy and SciPy, dipolar sum over the spin density: 10 s on 8 vCPUs (Intel Xeon).", "r²SCAN single point with force-theorem magnetic anisotropy, continued from the converged state, 2 runs (16 atoms, 200 k-points, spin-polarised): 20 min (1,600-point k-mesh for the non-self-consistent bands) and 44 min (5,400-point k-mesh for the non-self-consistent bands) on 8 vCPUs (Intel Xeon).", "Together these used 8.6 vCPU-hours."]}}